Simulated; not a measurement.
{"formula": "Sc6Pb5", "space_group": "Ibam", "property": "orbital make-up of the electronic states", "method": {"name": "r²SCAN, with Löwdin's projections of the states", "program": "our DFT code", "known_error": "In our tests on 61 crystals, our DFT code and VASP agreed within 0.05 eV on a centre and 1 point on a share nine times in ten, but another choice of orbitals often changes a share by 10 to 60% of itself, and typically moves a centre by 0.1 eV, or by 0.3 for an early metal's d and 0.7 for a metal's p."}, "notes": ["Our DFT code projects the states on free atoms' orbitals, made orthogonal by Löwdin's method, and our own script averages over energy, so counts and shares are approximate.", "A shell's centre is the mean energy of the middle 80% of its filled states, over all its element's atoms, and its marks are the means around their 10% and 90% points. Its count includes its share of the bonds, so a formally empty shell has one too.", "Energies are from the Fermi level, and states are counted down to −17 eV. A shell may have gaps between its marks, so its centre is a mean and needn't be a level. Weight in a distant band can pull a mark far out, and the centre too.", "Densities of states are of both spins, and are converged to about 5%, except beside narrow peaks and in dips. Those at the Fermi level are averaged over about 0.1 eV, so beside a steep edge they take in its tail.", "The rest of the states lies in shells that aren't named, such as most elements' outer s, or in no orbital, as between the atoms. Most metals' empty p shells aren't projected on, so their neighbours' counts and shares take in part of that weight.", "The d shell of Sc is wide enough to take in part of the neighbours' states, so its weight in the filled states and at the Fermi level can be too high.", "These states are calculated without spin–orbit coupling, which would split Pb 6p."], "structure": {"cell": {"a": 8.955, "b": 19.373, "c": 6.228}, "sites": [["Sc", "8g", 0, 0.3045, 0.25], ["Sc", "8j", 0.1113, 0.1429, 0], ["Sc", "8j", 0.2324, 0.4404, 0], ["Pb", "4a", 0, 0, 0.25], ["Pb", "8j", 0.102, 0.5761, 0], ["Pb", "8j", 0.1964, 0.7939, 0]], "relaxed_in": "r²SCAN", "starting_structure": "a measured one from the Crystallography Open Database"}, "values": {"filled_shells": {"Sc 3d": {"electrons_per_atom": 1.8, "centre_eV": -1.38, "lower_mark_eV": -5.4, "upper_mark_eV": -0.2}, "Pb 6s": {"electrons_per_atom": 1.6, "centre_eV": -8.81, "lower_mark_eV": -10.0, "upper_mark_eV": -6.2}, "Pb 6p": {"electrons_per_atom": 3.2, "centre_eV": -2.14, "lower_mark_eV": -4.4, "upper_mark_eV": -0.6}}, "states_at_the_fermi_level_per_eV_per_atom": 0.62, "mean_states_per_eV_per_atom_in_ranges_from_the_fermi_level": {"−1.5 to 0 eV": 0.76, "−0.3 to 0 eV": 0.7, "0 to 0.3 eV": 0.34, "0 to 1.5 eV": 0.75}, "shares_at_the_fermi_level_percent": {"Sc 3d": 71, "Pb 6p": 23, "Pb 6s": 1, "the rest": 5}, "states_at_the_fermi_level_per_eV_per_atom_of_its_element": {"Sc 3d": 0.81, "Pb 6s": 0.014, "Pb 6p": 0.32}}, "ground_state": {"method": "r²SCAN", "program": "our DFT code", "energy_above_hull_meV_per_atom": 0, "magnetic_order": "none"}, "notes_on_the_results": {"notes": ["Within 1.5 eV of the Fermi level the density of states, per eV and atom and averaged over about 0.1 eV, is highest (1.13) at +1.45 eV. Within 1.5 eV of the Fermi level it is lowest (0.25) at +0.20 eV."]}, "run_times": {"this_property": ["Our DFT code, r²SCAN single point with density of states (22 atoms, 6×6×6 k-mesh, 11×11×11 k-mesh for the density of states): 2.7 min on 16 vCPUs (AMD EPYC)."]}}